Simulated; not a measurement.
{"formula": "CaPt5", "space_group": "P6/mmm", "property": "shifts of the vibrations at Γ with pressure", "method": {"name": "harmonic modes at Γ, from force constants by perturbation theory in r²SCAN, in cells with 2% less and more volume, with the shape and atoms relaxed", "program": "The DFT code, with our own scripts for the modes and their slopes", "known_error": "In our only test on a metal, Sb, the slope was nearly twice the measured one, while in 14 insulators without moments, half of 62 measured slopes, all under 10 cm⁻¹ per GPa, were met within 0.4."}, "notes": ["A Grüneisen parameter is −d ln ν/d ln V, and a slope is that times the frequency over the bulk modulus, both at zero pressure and 0 K.", "In our tests, two codes' Grüneisen parameters differed by up to 0.15 for lines above 170 cm⁻¹, and mostly by up to 0.4 for those from 90 to 150, and none under 90 was compared. For a line near 90 cm⁻¹ that pressure softens fast, they were −5.9 and −4.4.", "In our tests on 20 non-magnetic metals in r²SCAN, 1.5 times the k-points along each axis changed the highest line's Grüneisen parameter by 3% or less in 18, and by 10 and 14% in the other two.", "The k-points can move a metal's low modes far: in our tests a denser mesh raised one by half in one metal, and made a large imaginary one real in another.", "The values leave out spin–orbit coupling."], "caution": "Some of these results are doubtful; see the notes after them.", "values": {"highest_mode_slope_cm-1_per_GPa": 3.3, "highest_mode_gruneisen_parameter": 2.65, "least_gruneisen_parameter_of_modes_from_50_cm-1": -2.7, "modes": [{"frequency_cm-1": 52, "symmetry": "A2u", "allowed_in": "infrared", "gruneisen_parameter": 4.3, "slope_cm-1_per_GPa": 1.2, "kinetic_energy_and_motion": "Ca 96%"}, {"frequency_cm-1": 61, "symmetry": "B1u", "allowed_in": "neither Raman nor infrared", "gruneisen_parameter": -2.7, "slope_cm-1_per_GPa": -0.9, "kinetic_energy_and_motion": "Pt 100%"}, {"frequency_cm-1": 79, "symmetry": "E1u", "allowed_in": "infrared", "gruneisen_parameter": 2.1, "slope_cm-1_per_GPa": 0.9, "kinetic_energy_and_motion": "Pt 96%"}, {"frequency_cm-1": 100, "symmetry": "E2g", "allowed_in": "Raman", "gruneisen_parameter": 2.6, "slope_cm-1_per_GPa": 1.4, "kinetic_energy_and_motion": "Pt 100%"}, {"frequency_cm-1": 129, "symmetry": "E2u", "allowed_in": "neither Raman nor infrared", "gruneisen_parameter": 1.8, "slope_cm-1_per_GPa": 1.3, "kinetic_energy_and_motion": "Pt 100%"}, {"frequency_cm-1": 157, "symmetry": "B1g", "allowed_in": "neither Raman nor infrared", "gruneisen_parameter": 2.4, "slope_cm-1_per_GPa": 2.0, "kinetic_energy_and_motion": "Pt 100%"}, {"frequency_cm-1": 164, "symmetry": "E1u", "allowed_in": "infrared", "gruneisen_parameter": 2.7, "slope_cm-1_per_GPa": 2.4, "kinetic_energy_and_motion": "Pt 52%, Ca 48%"}, {"frequency_cm-1": 181, "symmetry": "E1u", "allowed_in": "infrared", "gruneisen_parameter": 2.72, "slope_cm-1_per_GPa": 2.7, "kinetic_energy_and_motion": "Pt 56%, Ca 44%"}, {"frequency_cm-1": 209, "symmetry": "A2u", "allowed_in": "infrared", "gruneisen_parameter": 2.14, "slope_cm-1_per_GPa": 2.5, "kinetic_energy_and_motion": "Pt 100%"}, {"frequency_cm-1": 230, "symmetry": "B2u", "allowed_in": "neither Raman nor infrared", "gruneisen_parameter": 2.65, "slope_cm-1_per_GPa": 3.3, "kinetic_energy_and_motion": "Pt 100%"}], "bulk_modulus_GPa": 183, "percent_change_of_axes_for_1_percent_of_volume": {"a": 0.4, "c": 0.21}}, "structure": {"cell": {"a": 5.352, "c": 4.385}, "sites": [["Ca", "1a", 0, 0, 0], ["Pt", "2c", "1/3", "2/3", 0], ["Pt", "3g", 0.5, 0, 0.5]], "relaxed_in": "r²SCAN", "starting_structure": "a calculated one from the Materials Project"}, "ground_state": {"method": "r²SCAN", "program": "dft", "energy_above_hull_meV_per_atom": 0, "magnetic_order": "none"}, "notes_on_the_results": {"notes": ["If it's really a metal, free electrons largely hide the infrared lines.", "A separate calculation of its harmonic spectrum, by frozen waves, found no imaginary mode at its own wavevectors."]}, "run_times": {"this_property": ["r²SCAN relaxation in a fixed cell, 5 runs (6 atoms, 891 k-points, 1 step): 10 to 12 s each on 4 vCPUs (AMD EPYC), summing to 55 s.", "r²SCAN DFPT Γ-point phonons with their ground state, 3 runs (6 atoms, 891 k-points): 4.5 to 5.4 min each on 16 vCPUs (AMD EPYC), summing to 15 min.", "Together these used 3.9 vCPU-hours."]}}